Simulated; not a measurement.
{"formula": "RbLiSnCl4", "space_group": "P2_1/m", "property": "relaxed structure and formation energy", "method": {"name": "r²SCAN+rVV10", "program": "dft"}, "notes": ["The values with spin–orbit coupling rest on a further run, with no atom moved. All the others leave it out.", "The hull is built from a list of measured and predicted phases of these elements, in the same method. Most of those were relaxed by a learned potential and then loosely by DFT, which in a few left the potential's cell as it was.", "A label such as Cl1 counts that element's sites, in the structure's order.", "The formation energy is relative to bcc Rb, bcc Li, grey Sn and Cl₂ molecules.", "Our list of phases has no other structure of this formula, so none was compared.", "The gap of a halide in r²SCAN+rVV10 is typically 25 to 35% too narrow, by our tests."], "structure": {"cell": {"a": 6.634, "b": 6.897, "c": 9.025, "beta": 110.93}, "sites": [["Rb", "2e", 0.236, 0.25, 0.4511], ["Li", "2e", 0.7348, 0.25, 0.8143], ["Sn", "2e", 0.2841, 0.25, 0.9839], ["Cl", "2e", 0.8995, 0.25, 0.6365], ["Cl", "2e", 0.9526, 0.25, 0.081], ["Cl", "4f", 0.4967, 0.0097, 0.2175]], "relaxed_in": "r²SCAN+rVV10", "before_relaxation": {"source": "a calculated one from the Alexandria database", "space_group": "P2_1/m", "cell": {"a": 7.251, "b": 7.201, "c": 8.993, "beta": 109.97}, "sites": [["Rb", "2e", 0.2347, 0.25, 0.4571], ["Li", "2e", 0.757, 0.25, 0.8207], ["Sn", "2e", 0.2827, 0.25, 0.9845], ["Cl", "2e", 0.9461, 0.25, 0.6615], ["Cl", "2e", 0.9816, 0.25, 0.0823], ["Cl", "4f", 0.462, 0.0031, 0.2152]]}}, "values": {"formation_energy_eV_per_atom": -1.758, "energy_above_hull_meV_per_atom": 56, "cohesive_energy_eV_per_atom": 3.35, "band_gap_eV": 3.8, "gap_is_direct": true, "least_direct_gap_eV": 3.8, "density_g_per_cm3": 3.04, "volume_Å3_per_atom": 27.55, "magnetic_order": "none", "formation_energy_with_spin_orbit_eV_per_atom": -1.754, "band_gap_with_spin_orbit_eV": 3.73, "least_direct_gap_with_spin_orbit_eV": 3.73, "dimensions_of_bonding": 3, "is_polar": false, "nearest_neighbours_Å": {"Li–Cl": 2.24, "Sn–Cl": 2.64, "Rb–Cl": 3.19}, "neighbours": {"Rb": "8 Cl at 3.19 to 3.58 Å [1 more Cl at 4.11 Å]", "Li": "4 Cl (1 at 2.24, 2 at 2.31 and 1 at 2.32 Å) [LiCl₄ tetrahedron, angles 102 to 117°]", "Sn": "6 Cl (3 at 2.64 to 2.66 and 3 at 3.24 to 3.26 Å) [SnCl₃ trigonal pyramid; 2 more Cl at 3.75 Å]", "Cl1": "1 Li at 2.24 Å, 3 Rb (1 at 3.23 and 2 at 3.58 Å) and 1 Sn at 3.26 Å", "Cl2": "1 Li at 2.32 Å, 1 Sn at 2.64 Å and 1 Rb at 3.19 Å", "Cl3": "1 Li at 2.31 Å, 2 Sn at 2.66 and 3.24 Å and 2 Rb at 3.39 and 3.58 Å"}, "shortest_distances_of_other_pairs_Å": {"Li–Sn": 3.41, "Rb–Li": 3.73}, "lowest_mixture_of_other_formulas": [{"formula": "RbSnCl3", "space_group": "P2_1/c", "share_of_atoms": 0.714, "formation_energy_eV_per_atom": -1.691, "structure_is_by_analogy": true}, {"formula": "LiCl", "space_group": "Fm-3m", "share_of_atoms": 0.286, "formation_energy_eV_per_atom": -2.126, "structure_is_from": "the Materials Project"}], "energy_above_that_mixture_meV_per_atom": 56}, "notes_on_the_results": {"notes": ["DFT reaches this structure both by itself and after a learned potential has taken the relaxation's first steps. No distortion of lower symmetry was looked for, except any that an order of spins or orbitals brings, so the crystal may be unstable against one.", "Through its 4 Cl, Li shares edges with 2 Sn, and corners with 2 Sn. Through its 6 Cl, Sn shares edges with 2 Li and 2 Sn, and corners with 2 Li. That count leaves out Rb.", "No moments survive from a start with parallel spins.", "The band gap is direct, at a point near k = (0.5, 0.27, 0). Here k is in the reciprocal axes of the conventional cell."], "on_the_method": {"known_error": "On compounds with a large volume per atom in our tests, it missed measured formation enthalpies by 0.06 eV per atom and volumes by 1.7% on average. Its competing phases and elements may have used any of our builds. Put on one zero, their energies agreed within 0.13 meV per atom in nine of ten, but about one magnetic run in fifty ended in another state."}}, "run_times": {"relaxation_and_ground_state": ["The learned potential PET-MAD, first guess at the structure, which DFT may not use (14 atoms): 14 s on 4 vCPUs (Intel Xeon).", "r²SCAN+rVV10 single point, 3 runs (14 atoms): from 12 s (3×3×3 k-mesh) to 28 s (24 k-points, spin-polarised) on 4 vCPUs (Intel Xeon), summing to 68 s.", "r²SCAN+rVV10 single point (14 atoms, 96 k-points): 16 s on 16 vCPUs (Intel Xeon).", "r²SCAN+rVV10 relaxation, 5 runs (14 atoms): from 9 s (24 k-points, 2 steps) to 17 s (24 k-points, 8 steps) on 16 vCPUs (Intel Xeon), summing to 64 s.", "r²SCAN+rVV10 single point with band energies, 2 runs (14 atoms, 24 k-points): 8 s (bands at 86 k-points) and 9 s (bands at 29 k-points) on 16 vCPUs.", "r²SCAN+rVV10+SOC single point with band energies (14 atoms, 3×3×3 k-mesh, bands at 16 k-points): 15 s on 16 vCPUs (AMD EPYC).", "Together these used 35 vCPU-minutes."]}}